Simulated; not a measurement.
{"formula": "Ag2MgSiS4", "space_group": "I-42m", "property": "elastic stiffness", "method": {"name": "r²SCAN, from the stresses under strains of about 1% with the atoms relaxed, at 0 K", "program": "dft", "known_error": "In our tests of r²SCAN on semiconductors and insulators without moments, the bulk modulus was typically 6% from the measured one (167 crystals), and the shear modulus 4%, mostly too high (57)."}, "notes": ["The constants are the independent ones, in Voigt's notation, with x along a and y in the plane of a and b.", "The first three moduli are a polycrystal's, as Hill's means of Reuss's and Voigt's bounds, and they give the sound speeds and the Debye temperature. The hydrostatic bulk modulus is a single crystal's, in the limit of zero pressure. The minimum conductivity is Cahill's estimate of what vibrations alone would carry in the same solid fully disordered, at high temperature, and isn't the crystal's.", "An elastically stable crystal can still have unstable vibrations.", "The remaining notes are on the crystal's structure and ground state.", "r²SCAN puts Cu's and Ag's filled d levels too high, so such a compound's gap is typically 0.6 to 1.1 eV too narrow, and can close."], "values": {"bulk_modulus_GPa": 63.9, "shear_modulus_GPa": 17.9, "young_modulus_GPa": 49.2, "poisson_ratio": 0.37, "elastically_stable": true, "elastic_constants_GPa": {"C11": 80.0, "C12": 56.8, "C13": 54.7, "C33": 82.8, "C44": 21.5, "C66": 24.9}, "density_g_per_cm3": 3.8, "hydrostatic_bulk_modulus_GPa": 63.9, "bulk_modulus_bounds_GPa": [63.9, 63.9], "shear_modulus_bounds_GPa": [17.2, 18.7], "universal_anisotropy_index": 0.43, "bulk_over_shear_modulus": 3.56, "young_moduli_along_x_y_z_GPa": [34.1, 34.1, 39.1], "linear_compressibilities_along_x_y_z_per_TPa": [5.26, 5.26, 5.13], "longitudinal_sound_speed_km_per_s": 4.81, "transverse_sound_speed_km_per_s": 2.17, "mean_sound_speed_km_per_s": 2.45, "debye_temperature_K": 262, "minimum_lattice_thermal_conductivity_W_per_m_K": 0.66}, "structure": {"cell": {"a": 5.467, "c": 11.603}, "sites": [["Ag", "4d", 0, 0.5, 0.25], ["Mg", "2a", 0, 0, 0], ["Si", "2b", 0, 0, 0.5], ["S", "8i", 0.2238, 0.2238, 0.3916]], "relaxed_in": "r²SCAN", "starting_structure": "a calculated one, made by putting other elements into a structure from the Materials Project or the Crystallography Open Database and relaxing it with the learned potential PET-OMat"}, "ground_state": {"method": "r²SCAN", "program": "dft", "energy_above_hull_meV_per_atom": 29, "magnetic_order": "none"}, "run_times": {"this_property": ["r²SCAN relaxation in a fixed cell for the elastic constants, 5 runs (8 atoms, 147 k-points): from 13 s (2 steps) to 43 s (6 steps) on 4 vCPUs, summing to 2.7 min."]}}